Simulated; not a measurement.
{"material": "amorphous Nb₀.₈Y₀.₂O₂.₃ on 4H-SiC", "family": "amorphous insulators on GaN and silicon carbide", "design": {"channel": "4H-SiC", "host": "Nb", "guest": "Y", "share": 0.2, "nitrogen": 0}, "what": "one periodic stack of amorphous Nb₀.₈Y₀.₂O₂.₃ and 4H-SiC(0001), with two interfaces", "formula": "Nb24Y6C120H24O81Si120", "method": "Quenched from the melt with the learned potential PET-MAD, and partly relaxed in r²SCAN with the channel's inner planes held. The barriers use this stack's line-up, HSE06 edges for the channel, and dielectric-dependent PBE0 edges for the vibrating glass. The channel is two mirrored halves, whose backs are capped with hydrogen and face each other across a gap.", "check_against_measurements": {"summary": "Barriers for holes were compared with 18 photoemission values from three groups, mostly of simple oxides on GaN. A change of insulator within one group's values was 0.63 eV off, against 1.03 eV for predicting no change, but among the metal oxides alone it was hardly better than predicting no change. Barriers for electrons failed the same check (1.6 eV off, no better than no change), and oxynitrides, the interface's own dipole and the other properties are unchecked.", "properties": {"barrier for holes": {"bar": "missed, with an error in a change of 0.63 eV, where 0.5 was allowed and predicting no change gives 1.03", "least_change_taken_as_resolved": "0.65 eV"}}, "failed": {"barrier for electrons": "an error in a change of 1.63 eV, against a bar of 0.50 and 1.60 for predicting no change"}}, "known_limit": "Against 12 measured cases on GaN and SiC, ten of this method's conduction edges were within about 0.8 eV, as often high as low. MgO's was about 3 eV too low, and that of an oxide of Al and Ti 1.5 eV too high. So a change in the barrier for electrons between insulators was no better than predicting none.", "caveats": ["By our own rule, a cell is partly crystallised if its cations' strongest Bragg peak is over half a perfect crystal's. Glassy ones have 0.15 to 0.4 of it, and some lie between.", "The hybrid's gaps of these glasses can miss those of real films by about 2 eV either way. Silica's is 9.9 eV against a measured 8.9 (Afanas'ev and Stesmans, 2000), and MgO's barriers on GaN are 2.3 eV for holes and 0.1 for electrons, against a measured 1.2 and 2.8 (Supardan and colleagues, 2019)."], "quench_ps": 13.8, "partly_crystallised": false, "strongest_bragg_peak_of_the_cations": 0.321, "barriers_ev": {"electrons": -0.338, "holes": 2.503}, "r2scan_gap_at_one_k_point_ev": 1.328, "largest_force_left_ev_angstrom": 0.566, "structure_from_learned_potential": {"lattice_angstrom": [[9.228, 5.328, 0.0], [-9.228, 5.328, 0.0], [0.0, 0.0, 50.29]], "sites_fractional": [["Si", 0.0022, 0.4972, 0.5462], ["Si", 0.1666, 0.8332, 0.5455], ["Si", 0.9987, 1.0, 0.5432], ["Si", 0.1646, 0.3305, 0.5454], ["Si", 0.3369, 0.6691, 0.5462], ["Si", 0.3268, 0.1642, 0.5458], ["Si", 0.5002, 0.5021, 0.5461], ["Si", 0.6661, 0.8332, 0.5445], ["Si", 0.5044, 0.0021, 0.543], ["Si", 0.6644, 0.3337, 0.5447], ["Si", 0.8405, 0.6688, 0.5463], ["Si", 0.832, 0.1666, 0.5446], ["C", 0.1674, 0.6659, 0.5334], ["C", 0.3337, 0.0004, 0.5329], ["C", 0.1657, 0.1673, 0.5315], ["C", 0.3325, 0.4998, 0.5334], ["C", 0.5005, 0.8332, 0.5316], ["C", 0.497, 0.3331, 0.5336], ["C", 0.6701, 0.6665, 0.5333], ["C", 0.8311, 0.9999, 0.5322], ["C", 0.6683, 0.17, 0.5314], ["C", 0.8349, 0.4993, 0.5336], ["C", 0.0018, 0.8337, 0.532], ["C", 1.0, 0.3321, 0.5325], ["Si", 0.1668, 0.6663, 0.4955], ["Si", 0.3329, 0.0, 0.4951], ["Si", 0.1668, 0.1672, 0.4947], ["Si", 0.333, 0.4999, 0.4955], ["Si", 0.4998, 0.8328, 0.4946], ["Si", 0.4991, 0.3333, 0.4954], ["Si", 0.6675, 0.6665, 0.4954], ["Si", 0.8326, 0.0, 0.4948], ["Si", 0.6673, 0.1676, 0.4944], ["Si", 0.8338, 0.5, 0.4955], ["Si", 0.0002, 0.833, 0.4948], ["Si", 0.0001, 0.3333, 0.4951], ["C", 0.1667, 0.5, 0.4824], ["C", 0.3333, 0.8333, 0.4824], ["C", 0.1667, 1.0, 0.4824], ["C", 0.3333, 0.3333, 0.4824], ["C", 0.5, 0.6667, 0.4824], ["C", 0.5, 0.1667, 0.4824], ["C", 0.6667, 0.5, 0.4824], ["C", 0.8333, 0.8333, 0.4824], ["C", 0.6667, 1.0, 0.4824], ["C", 0.8333, 0.3333, 0.4824], ["C", 0.0, 0.6667, 0.4824], ["C", 0.0, 0.1667, 0.4824], ["Si", 0.1667, 0.5, 0.4448], ["Si", 0.3333, 0.8333, 0.4448], ["Si", 0.1667, 1.0, 0.4448], ["Si", 0.3333, 0.3333, 0.4448], ["Si", 0.5, 0.6667, 0.4448], ["Si", 0.5, 0.1667, 0.4448], ["Si", 0.6667, 0.5, 0.4448], ["Si", 0.8333, 0.8333, 0.4448], ["Si", 0.6667, 1.0, 0.4448], ["Si", 0.8333, 0.3333, 0.4448], ["Si", 0.0, 0.6667, 0.4448], ["Si", 0.0, 0.1667, 0.4448], ["C", 0.1667, 0.6667, 0.4322], ["C", 0.3333, 0.0, 0.4322], ["C", 0.1667, 0.1667, 0.4322], ["C", 0.3333, 0.5, 0.4322], ["C", 0.5, 0.8333, 0.4322], ["C", 0.5, 0.3333, 0.4322], ["C", 0.6667, 0.6667, 0.4322], ["C", 0.8333, 0.0, 0.4322], ["C", 0.6667, 0.1667, 0.4322], ["C", 0.8333, 0.5, 0.4322], ["C", 0.0, 0.8333, 0.4322], ["C", 0.0, 0.3333, 0.4322], ["Si", 0.1667, 0.6667, 0.3947], ["Si", 0.3333, 0.0, 0.3947], ["Si", 0.1667, 0.1667, 0.3947], ["Si", 0.3333, 0.5, 0.3947], ["Si", 0.5, 0.8333, 0.3947], ["Si", 0.5, 0.3333, 0.3947], ["Si", 0.6667, 0.6667, 0.3947], ["Si", 0.8333, 0.0, 0.3947], ["Si", 0.6667, 0.1667, 0.3947], ["Si", 0.8333, 0.5, 0.3947], ["Si", 0.0, 0.8333, 0.3947], ["Si", 0.0, 0.3333, 0.3947], ["C", 1.0, 0.5, 0.3823], ["C", 0.1667, 0.8333, 0.3823], ["C", 0.0, 0.0, 0.3823], ["C", 0.1667, 0.3333, 0.3823], ["C", 0.3333, 0.6667, 0.3823], ["C", 0.3333, 0.1667, 0.3823], ["C", 0.5, 0.5, 0.3823], ["C", 0.6667, 0.8333, 0.3823], ["C", 0.5, 1.0, 0.3823], ["C", 0.6667, 0.3333, 0.3823], ["C", 0.8333, 0.6667, 0.3823], ["C", 0.8333, 0.1667, 0.3823], ["Si", 1.0, 0.5, 0.3447], ["Si", 0.1667, 0.8333, 0.3447], ["Si", 0.0, 0.0, 0.3447], ["Si", 0.1667, 0.3333, 0.3447], ["Si", 0.3333, 0.6667, 0.3447], ["Si", 0.3333, 0.1667, 0.3447], ["Si", 0.5, 0.5, 0.3447], ["Si", 0.6667, 0.8333, 0.3447], ["Si", 0.5, 1.0, 0.3447], ["Si", 0.6667, 0.3333, 0.3447], ["Si", 0.8333, 0.6667, 0.3447], ["Si", 0.8333, 0.1667, 0.3447], ["C", 0.1667, 0.6667, 0.3321], ["C", 0.3333, 0.0, 0.3321], ["C", 0.1667, 0.1667, 0.3321], ["C", 0.3333, 0.5, 0.3321], ["C", 0.5, 0.8333, 0.3321], ["C", 0.5, 0.3333, 0.3321], ["C", 0.6667, 0.6667, 0.3321], ["C", 0.8333, 0.0, 0.3321], ["C", 0.6667, 0.1667, 0.3321], ["C", 0.8333, 0.5, 0.3321], ["C", 0.0, 0.8333, 0.3321], ["C", 0.0, 0.3333, 0.3321], ["H", 0.1667, 0.6667, 0.3108], ["H", 0.3333, 0.0, 0.3108], ["H", 0.1667, 0.1667, 0.3108], ["H", 0.3333, 0.5, 0.3108], ["H", 0.5, 0.8333, 0.3108], ["H", 0.5, 0.3333, 0.3108], ["H", 0.6667, 0.6667, 0.3108], ["H", 0.8333, 0.0, 0.3108], ["H", 0.6667, 0.1667, 0.3108], ["H", 0.8333, 0.5, 0.3108], ["H", 0.0, 0.8333, 0.3108], ["H", 0.0, 0.3333, 0.3108], ["Si", 0.0003, 0.5038, 0.9988], ["Si", 0.1661, 0.8347, 0.0013], ["Si", 0.0001, 0.0038, 0.9996], ["Si", 0.1676, 0.338, 0.0006], ["Si", 0.3317, 0.6688, 0.0003], ["Si", 0.333, 0.1694, 0.0013], ["Si", 0.5015, 0.5036, 0.0003], ["Si", 0.6659, 0.8357, 0.9997], ["Si", 0.4984, 0.0029, 0.0004], ["Si", 0.6643, 0.3342, 0.9989], ["Si", 0.834, 0.6715, 0.9999], ["Si", 0.8365, 0.1717, 0.9987], ["C", 0.1657, 0.6674, 0.0128], ["C", 0.3327, 0.0019, 0.0131], ["C", 0.1662, 0.1696, 0.0127], ["C", 0.3338, 0.5033, 0.0125], ["C", 0.4994, 0.836, 0.0122], ["C", 0.5006, 0.3355, 0.0128], ["C", 0.6683, 0.6714, 0.0127], ["C", 0.8327, 0.0024, 0.0117], ["C", 0.6674, 0.1692, 0.0117], ["C", 0.8318, 0.5015, 0.0115], ["C", 0.9999, 0.8373, 0.0126], ["C", 0.0009, 0.338, 0.0123], ["Si", 0.1662, 0.6661, 0.0501], ["Si", 0.3333, 0.0003, 0.0504], ["Si", 0.1664, 0.167, 0.0502], ["Si", 0.3332, 0.5005, 0.0501], ["Si", 0.5, 0.8339, 0.05], ["Si", 0.5006, 0.3338, 0.0501], ["Si", 0.6673, 0.6677, 0.05], ["Si", 0.8331, 0.0003, 0.0496], ["Si", 0.6671, 0.1674, 0.0496], ["Si", 0.8328, 0.4998, 0.0495], ["Si", 0.9996, 0.8341, 0.0501], ["Si", 0.0, 0.3344, 0.0498], ["C", 0.1667, 0.5, 0.0625], ["C", 0.3333, 0.8333, 0.0625], ["C", 0.1667, 1.0, 0.0625], ["C", 0.3333, 0.3333, 0.0625], ["C", 0.5, 0.6667, 0.0625], ["C", 0.5, 0.1667, 0.0625], ["C", 0.6667, 0.5, 0.0625], ["C", 0.8333, 0.8333, 0.0625], ["C", 0.6667, 1.0, 0.0625], ["C", 0.8333, 0.3333, 0.0625], ["C", 0.0, 0.6667, 0.0625], ["C", 0.0, 0.1667, 0.0625], ["Si", 0.1667, 0.5, 0.1001], ["Si", 0.3333, 0.8333, 0.1001], ["Si", 0.1667, 1.0, 0.1001], ["Si", 0.3333, 0.3333, 0.1001], ["Si", 0.5, 0.6667, 0.1001], ["Si", 0.5, 0.1667, 0.1001], ["Si", 0.6667, 0.5, 0.1001], ["Si", 0.8333, 0.8333, 0.1001], ["Si", 0.6667, 1.0, 0.1001], ["Si", 0.8333, 0.3333, 0.1001], ["Si", 0.0, 0.6667, 0.1001], ["Si", 0.0, 0.1667, 0.1001], ["C", 0.1667, 0.6667, 0.1127], ["C", 0.3333, 0.0, 0.1127], ["C", 0.1667, 0.1667, 0.1127], ["C", 0.3333, 0.5, 0.1127], ["C", 0.5, 0.8333, 0.1127], ["C", 0.5, 0.3333, 0.1127], ["C", 0.6667, 0.6667, 0.1127], ["C", 0.8333, 0.0, 0.1127], ["C", 0.6667, 0.1667, 0.1127], ["C", 0.8333, 0.5, 0.1127], ["C", 0.0, 0.8333, 0.1127], ["C", 0.0, 0.3333, 0.1127], ["Si", 0.1667, 0.6667, 0.1502], ["Si", 0.3333, 0.0, 0.1502], ["Si", 0.1667, 0.1667, 0.1502], ["Si", 0.3333, 0.5, 0.1502], ["Si", 0.5, 0.8333, 0.1502], ["Si", 0.5, 0.3333, 0.1502], ["Si", 0.6667, 0.6667, 0.1502], ["Si", 0.8333, 0.0, 0.1502], ["Si", 0.6667, 0.1667, 0.1502], ["Si", 0.8333, 0.5, 0.1502], ["Si", 0.0, 0.8333, 0.1502], ["Si", 0.0, 0.3333, 0.1502], ["C", 1.0, 0.5, 0.1626], ["C", 0.1667, 0.8333, 0.1626], ["C", 0.0, 0.0, 0.1626], ["C", 0.1667, 0.3333, 0.1626], ["C", 0.3333, 0.6667, 0.1626], ["C", 0.3333, 0.1667, 0.1626], ["C", 0.5, 0.5, 0.1626], ["C", 0.6667, 0.8333, 0.1626], ["C", 0.5, 1.0, 0.1626], ["C", 0.6667, 0.3333, 0.1626], ["C", 0.8333, 0.6667, 0.1626], ["C", 0.8333, 0.1667, 0.1626], ["Si", 1.0, 0.5, 0.2003], ["Si", 0.1667, 0.8333, 0.2003], ["Si", 0.0, 0.0, 0.2003], ["Si", 0.1667, 0.3333, 0.2003], ["Si", 0.3333, 0.6667, 0.2003], ["Si", 0.3333, 0.1667, 0.2003], ["Si", 0.5, 0.5, 0.2003], ["Si", 0.6667, 0.8333, 0.2003], ["Si", 0.5, 1.0, 0.2003], ["Si", 0.6667, 0.3333, 0.2003], ["Si", 0.8333, 0.6667, 0.2003], ["Si", 0.8333, 0.1667, 0.2003], ["C", 0.1667, 0.6667, 0.2128], ["C", 0.3333, 0.0, 0.2128], ["C", 0.1667, 0.1667, 0.2128], ["C", 0.3333, 0.5, 0.2128], ["C", 0.5, 0.8333, 0.2128], ["C", 0.5, 0.3333, 0.2128], ["C", 0.6667, 0.6667, 0.2128], ["C", 0.8333, 0.0, 0.2128], ["C", 0.6667, 0.1667, 0.2128], ["C", 0.8333, 0.5, 0.2128], ["C", 0.0, 0.8333, 0.2128], ["C", 0.0, 0.3333, 0.2128], ["H", 0.1667, 0.6667, 0.2341], ["H", 0.3333, 0.0, 0.2341], ["H", 0.1667, 0.1667, 0.2341], ["H", 0.3333, 0.5, 0.2341], ["H", 0.5, 0.8333, 0.2341], ["H", 0.5, 0.3333, 0.2341], ["H", 0.6667, 0.6667, 0.2341], ["H", 0.8333, 0.0, 0.2341], ["H", 0.6667, 0.1667, 0.2341], ["H", 0.8333, 0.5, 0.2341], ["H", 0.0, 0.8333, 0.2341], ["H", 0.0, 0.3333, 0.2341], ["O", 0.0036, 0.7369, 0.8711], ["Y", 0.846, 0.327, 0.934], ["O", 0.823, 0.1718, 0.5773], ["O", 0.4959, 0.3243, 0.9213], ["O", 0.4232, 0.7468, 0.6877], ["O", 0.3397, 0.4477, 0.8174], ["O", 0.6515, 0.3219, 0.9656], ["O", 0.5912, 0.3777, 0.6587], ["O", 0.7116, 0.6761, 0.6778], ["O", 0.2142, 0.2146, 0.9187], ["O", 0.6513, 0.8304, 0.9665], ["Nb", 0.8601, 0.0129, 0.7356], ["O", 0.3316, 0.8911, 0.8746], ["O", 0.1825, 0.0662, 0.8741], ["O", 0.2969, 0.1535, 0.5778], ["Nb", 0.3886, 0.2912, 0.6602], ["O", 0.1681, 0.8307, 0.578], ["O", 0.7433, 0.8297, 0.7546], ["O", 0.5032, 0.5188, 0.5785], ["Nb", 0.2725, 0.4791, 0.7842], ["O", 0.8539, 0.1857, 0.9669], ["O", 0.0521, 0.0823, 0.729], ["O", 0.5477, 0.0537, 0.6762], ["Nb", 0.472, 0.1503, 0.9446], ["O", 0.7141, 0.7312, 0.6206], ["O", 0.8526, 0.1418, 0.7578], ["Nb", 0.0214, 0.3522, 0.606], ["Nb", 0.3593, 0.2408, 0.8922], ["O", 0.7595, 0.709, 0.9007], ["O", 0.1653, 0.3348, 0.9677], ["Y", 0.2742, 0.2543, 0.7192], ["O", 0.7019, 0.944, 0.8029], ["Nb", 0.7219, 0.3069, 0.8605], ["Y", 0.8686, 0.1991, 0.8014], ["O", 0.8067, 0.31, 0.829], ["Nb", 0.0687, 0.1829, 0.9429], ["O", 0.1543, 0.8214, 0.9692], ["O", 0.317, 0.1503, 0.685], ["O", 0.0406, 0.859, 0.9222], ["Nb", 0.0747, 0.0472, 0.8415], ["O", 0.3364, 0.6773, 0.9674], ["Y", 0.3363, 0.5829, 0.6574], ["O", 0.9984, 0.5155, 0.9662], ["Nb", 0.5154, 0.4868, 0.8346], ["O", 0.2883, 0.2101, 0.629], ["O", 0.4526, 0.01, 0.8257], ["Nb", 0.7948, 0.6955, 0.8671], ["O", 0.3967, 0.3831, 0.8681], ["O", 0.6649, 0.0924, 0.8678], ["O", 0.7628, 0.9941, 0.7037], ["Nb", 0.6873, 0.5843, 0.6485], ["O", 0.869, 0.6108, 0.6344], ["O", 0.1489, 0.3145, 0.5782], ["O", 0.0169, 0.1702, 0.8298], ["O", 0.2942, 0.383, 0.7568], ["Nb", 0.5568, 0.9337, 0.6974], ["Nb", 0.1339, 0.1159, 0.6027], ["O", 0.4927, 0.6167, 0.9229], ["O", 0.5101, 0.3123, 0.8229], ["Nb", 0.6685, 0.1868, 0.5997], ["O", 0.4881, 0.0111, 0.9675], ["O", 0.624, 0.1589, 0.9213], ["O", 0.6224, 0.6221, 0.8034], ["O", 0.0801, 0.4058, 0.7886], ["O", 0.5241, 0.0135, 0.5752], ["O", 0.9614, 0.2162, 0.9197], ["Nb", 0.0134, 0.6954, 0.9431], ["O", 0.652, 0.3216, 0.5778], ["O", 0.3585, 0.6851, 0.5784], ["O", 0.1537, 0.7335, 0.6255], ["Nb", 0.4906, 0.7527, 0.9423], ["O", 0.0603, 0.9313, 0.6203], ["O", 0.4572, 0.7528, 0.6267], ["O", 0.5109, 0.5123, 0.9689], ["O", 0.1468, 0.4687, 0.6306], ["Nb", 0.0044, 0.7416, 0.6096], ["O", 0.5143, 0.9758, 0.7326], ["O", 0.2096, 0.0605, 0.817], ["O", 0.4686, 0.2525, 0.7323], ["Nb", 0.6225, 0.7756, 0.7854], ["O", 0.6085, 0.6632, 0.8538], ["Nb", 0.4881, 0.1174, 0.7505], ["O", 0.8431, 0.6786, 0.9672], ["O", 0.155, 0.7051, 0.9161], ["O", 0.5231, 0.084, 0.6223], ["O", 0.32, 0.3953, 0.6823], ["O", 0.8997, 0.8749, 0.8451], ["Y", 0.3581, 0.8616, 0.6051], ["O", 0.4168, 0.6865, 0.7791], ["O", 0.5968, 0.1931, 0.7815], ["O", 0.0177, 0.1789, 0.6191], ["Nb", 0.4162, 0.1209, 0.8071], ["O", 0.0053, 0.02, 0.9669], ["O", 0.4767, 0.5197, 0.6362], ["Y", 0.6525, 0.547, 0.9364], ["O", 0.3412, 0.1667, 0.9687], ["O", 0.5049, 0.2003, 0.8755], ["Nb", 0.5127, 0.022, 0.8906], ["O", 0.8493, 0.3681, 0.8864], ["O", 0.6544, 0.8249, 0.5769], ["Nb", 0.156, 0.8456, 0.8936], ["O", 0.3247, 0.0307, 0.7715], ["O", 0.8338, 0.2971, 0.6213], ["O", 0.8537, 0.5382, 0.9262], ["O", 0.5056, 0.8781, 0.915], ["O", 0.7075, 0.493, 0.8561], ["O", 0.0111, 0.4842, 0.5788], ["Nb", 0.5441, 0.6778, 0.6028], ["O", 0.8697, 0.6761, 0.5783], ["O", 0.3441, 0.0406, 0.9157], ["O", 0.9989, 0.0048, 0.5751]]}, "structure_after_r2scan": {"lattice_angstrom": [[9.228, 5.328, 0.0], [-9.228, 5.328, 0.0], [0.0, 0.0, 50.29]], "sites_fractional": [["Si", 0.0012, 0.4963, 0.5458], ["Si", 0.1658, 0.8332, 0.5453], ["Si", 0.9978, 0.9988, 0.5432], ["Si", 0.163, 0.3295, 0.545], ["Si", 0.3354, 0.669, 0.5455], ["Si", 0.3265, 0.1643, 0.5451], ["Si", 0.4984, 0.5012, 0.5456], ["Si", 0.6646, 0.8325, 0.5441], ["Si", 0.5029, 0.001, 0.5432], ["Si", 0.6633, 0.333, 0.5445], ["Si", 0.8391, 0.668, 0.5464], ["Si", 0.8304, 0.1661, 0.5446], ["C", 0.1662, 0.6657, 0.5333], ["C", 0.3334, 1.0, 0.5328], ["C", 0.1643, 0.1663, 0.5314], ["C", 0.3311, 0.4993, 0.5333], ["C", 0.4995, 0.8331, 0.5315], ["C", 0.4965, 0.3332, 0.5334], ["C", 0.669, 0.6658, 0.5334], ["C", 0.8304, 0.9995, 0.5324], ["C", 0.6666, 0.1689, 0.5316], ["C", 0.8338, 0.499, 0.5337], ["C", 0.0004, 0.8329, 0.5321], ["C", 0.9986, 0.3311, 0.5323], ["Si", 0.1666, 0.6662, 0.4954], ["Si", 0.333, 0.9998, 0.4951], ["Si", 0.1664, 0.1669, 0.4945], ["Si", 0.3326, 0.4997, 0.4953], ["Si", 0.4996, 0.8329, 0.4945], ["Si", 0.499, 0.3333, 0.4953], ["Si", 0.6675, 0.6663, 0.4954], ["Si", 0.8325, 1.0, 0.4948], ["Si", 0.667, 0.1673, 0.4945], ["Si", 0.8336, 0.4999, 0.4954], ["Si", 0.0, 0.8328, 0.4949], ["Si", 0.9998, 0.3329, 0.495], ["C", 0.1667, 0.5, 0.4824], ["C", 0.3333, 0.8333, 0.4824], ["C", 0.1667, 1.0, 0.4824], ["C", 0.3333, 0.3333, 0.4824], ["C", 0.5, 0.6667, 0.4824], ["C", 0.5, 0.1667, 0.4824], ["C", 0.6667, 0.5, 0.4824], ["C", 0.8333, 0.8333, 0.4824], ["C", 0.6667, 1.0, 0.4824], ["C", 0.8333, 0.3333, 0.4824], ["C", 0.0, 0.6667, 0.4824], ["C", 0.0, 0.1667, 0.4824], ["Si", 0.1667, 0.5, 0.4448], ["Si", 0.3333, 0.8333, 0.4448], ["Si", 0.1667, 1.0, 0.4448], ["Si", 0.3333, 0.3333, 0.4448], ["Si", 0.5, 0.6667, 0.4448], ["Si", 0.5, 0.1667, 0.4448], ["Si", 0.6667, 0.5, 0.4448], ["Si", 0.8333, 0.8333, 0.4448], ["Si", 0.6667, 1.0, 0.4448], ["Si", 0.8333, 0.3333, 0.4448], ["Si", 0.0, 0.6667, 0.4448], ["Si", 0.0, 0.1667, 0.4448], ["C", 0.1667, 0.6667, 0.4322], ["C", 0.3333, 0.0, 0.4322], ["C", 0.1667, 0.1667, 0.4322], ["C", 0.3333, 0.5, 0.4322], ["C", 0.5, 0.8333, 0.4322], ["C", 0.5, 0.3333, 0.4322], ["C", 0.6667, 0.6667, 0.4322], ["C", 0.8333, 0.0, 0.4322], ["C", 0.6667, 0.1667, 0.4322], ["C", 0.8333, 0.5, 0.4322], ["C", 0.0, 0.8333, 0.4322], ["C", 0.0, 0.3333, 0.4322], ["Si", 0.1667, 0.6667, 0.3947], ["Si", 0.3333, 0.0, 0.3947], ["Si", 0.1667, 0.1667, 0.3947], ["Si", 0.3333, 0.5, 0.3947], ["Si", 0.5, 0.8333, 0.3947], ["Si", 0.5, 0.3333, 0.3947], ["Si", 0.6667, 0.6667, 0.3947], ["Si", 0.8333, 0.0, 0.3947], ["Si", 0.6667, 0.1667, 0.3947], ["Si", 0.8333, 0.5, 0.3947], ["Si", 0.0, 0.8333, 0.3947], ["Si", 0.0, 0.3333, 0.3947], ["C", 1.0, 0.5, 0.3823], ["C", 0.1667, 0.8333, 0.3823], ["C", 0.0, 0.0, 0.3823], ["C", 0.1667, 0.3333, 0.3823], ["C", 0.3333, 0.6667, 0.3823], ["C", 0.3333, 0.1667, 0.3823], ["C", 0.5, 0.5, 0.3823], ["C", 0.6667, 0.8333, 0.3823], ["C", 0.5, 1.0, 0.3823], ["C", 0.6667, 0.3333, 0.3823], ["C", 0.8333, 0.6667, 0.3823], ["C", 0.8333, 0.1667, 0.3823], ["Si", 1.0, 0.5, 0.3447], ["Si", 0.1667, 0.8333, 0.3447], ["Si", 0.0, 0.0, 0.3447], ["Si", 0.1667, 0.3333, 0.3447], ["Si", 0.3333, 0.6667, 0.3447], ["Si", 0.3333, 0.1667, 0.3447], ["Si", 0.5, 0.5, 0.3447], ["Si", 0.6667, 0.8333, 0.3447], ["Si", 0.5, 1.0, 0.3447], ["Si", 0.6667, 0.3333, 0.3447], ["Si", 0.8333, 0.6667, 0.3447], ["Si", 0.8333, 0.1667, 0.3447], ["C", 0.1667, 0.6667, 0.3321], ["C", 0.3333, 0.0, 0.3321], ["C", 0.1667, 0.1667, 0.3321], ["C", 0.3333, 0.5, 0.3321], ["C", 0.5, 0.8333, 0.3321], ["C", 0.5, 0.3333, 0.3321], ["C", 0.6667, 0.6667, 0.3321], ["C", 0.8333, 0.0, 0.3321], ["C", 0.6667, 0.1667, 0.3321], ["C", 0.8333, 0.5, 0.3321], ["C", 0.0, 0.8333, 0.3321], ["C", 0.0, 0.3333, 0.3321], ["H", 0.1667, 0.6667, 0.3108], ["H", 0.3333, 0.0, 0.3108], ["H", 0.1667, 0.1667, 0.3108], ["H", 0.3333, 0.5, 0.3108], ["H", 0.5, 0.8333, 0.3108], ["H", 0.5, 0.3333, 0.3108], ["H", 0.6667, 0.6667, 0.3108], ["H", 0.8333, 0.0, 0.3108], ["H", 0.6667, 0.1667, 0.3108], ["H", 0.8333, 0.5, 0.3108], ["H", 0.0, 0.8333, 0.3108], ["H", 0.0, 0.3333, 0.3108], ["Si", 0.0015, 0.4997, 0.9995], ["Si", 0.1659, 0.8316, 0.0014], ["Si", 0.0008, 0.0008, 0.9997], ["Si", 0.1682, 0.3338, 0.0004], ["Si", 0.3314, 0.6649, 0.0006], ["Si", 0.3331, 0.1663, 0.0007], ["Si", 0.5021, 0.5043, 1.0], ["Si", 0.6682, 0.8338, 0.0002], ["Si", 0.499, 0.0, 0.0016], ["Si", 0.6643, 0.3314, 0.9992], ["Si", 0.8351, 0.6678, 0.9997], ["Si", 0.8338, 0.1685, 0.9994], ["C", 0.1665, 0.6653, 0.0129], ["C", 0.3321, 0.9995, 0.0131], ["C", 0.1671, 0.1666, 0.0125], ["C", 0.3337, 0.4999, 0.0126], ["C", 0.5, 0.8329, 0.0123], ["C", 0.5001, 0.3348, 0.012], ["C", 0.6697, 0.6686, 0.0126], ["C", 0.8339, 0.0007, 0.0118], ["C", 0.6664, 0.1672, 0.0125], ["C", 0.8326, 0.4986, 0.0115], ["C", 0.9997, 0.8343, 0.0125], ["C", 0.0019, 0.3344, 0.0123], ["Si", 0.1665, 0.6658, 0.0502], ["Si", 0.3329, 0.9999, 0.0504], ["Si", 0.1666, 0.1665, 0.0501], ["Si", 0.3331, 0.4997, 0.0501], ["Si", 0.5, 0.8332, 0.0501], ["Si", 0.5002, 0.3338, 0.0498], ["Si", 0.6676, 0.6671, 0.05], ["Si", 0.8333, 0.9999, 0.0497], ["Si", 0.6669, 0.1672, 0.05], ["Si", 0.8328, 0.4993, 0.0496], ["Si", 0.9994, 0.8335, 0.05], ["Si", 0.0004, 0.3338, 0.0498], ["C", 0.1667, 0.5, 0.0625], ["C", 0.3333, 0.8333, 0.0625], ["C", 0.1667, 1.0, 0.0625], ["C", 0.3333, 0.3333, 0.0625], ["C", 0.5, 0.6667, 0.0625], ["C", 0.5, 0.1667, 0.0625], ["C", 0.6667, 0.5, 0.0625], ["C", 0.8333, 0.8333, 0.0625], ["C", 0.6667, 1.0, 0.0625], ["C", 0.8333, 0.3333, 0.0625], ["C", 0.0, 0.6667, 0.0625], ["C", 0.0, 0.1667, 0.0625], ["Si", 0.1667, 0.5, 0.1001], ["Si", 0.3333, 0.8333, 0.1001], ["Si", 0.1667, 1.0, 0.1001], ["Si", 0.3333, 0.3333, 0.1001], ["Si", 0.5, 0.6667, 0.1001], ["Si", 0.5, 0.1667, 0.1001], ["Si", 0.6667, 0.5, 0.1001], ["Si", 0.8333, 0.8333, 0.1001], ["Si", 0.6667, 1.0, 0.1001], ["Si", 0.8333, 0.3333, 0.1001], ["Si", 0.0, 0.6667, 0.1001], ["Si", 0.0, 0.1667, 0.1001], ["C", 0.1667, 0.6667, 0.1127], ["C", 0.3333, 0.0, 0.1127], ["C", 0.1667, 0.1667, 0.1127], ["C", 0.3333, 0.5, 0.1127], ["C", 0.5, 0.8333, 0.1127], ["C", 0.5, 0.3333, 0.1127], ["C", 0.6667, 0.6667, 0.1127], ["C", 0.8333, 0.0, 0.1127], ["C", 0.6667, 0.1667, 0.1127], ["C", 0.8333, 0.5, 0.1127], ["C", 0.0, 0.8333, 0.1127], ["C", 0.0, 0.3333, 0.1127], ["Si", 0.1667, 0.6667, 0.1502], ["Si", 0.3333, 0.0, 0.1502], ["Si", 0.1667, 0.1667, 0.1502], ["Si", 0.3333, 0.5, 0.1502], ["Si", 0.5, 0.8333, 0.1502], ["Si", 0.5, 0.3333, 0.1502], ["Si", 0.6667, 0.6667, 0.1502], ["Si", 0.8333, 0.0, 0.1502], ["Si", 0.6667, 0.1667, 0.1502], ["Si", 0.8333, 0.5, 0.1502], ["Si", 0.0, 0.8333, 0.1502], ["Si", 0.0, 0.3333, 0.1502], ["C", 1.0, 0.5, 0.1626], ["C", 0.1667, 0.8333, 0.1626], ["C", 0.0, 0.0, 0.1626], ["C", 0.1667, 0.3333, 0.1626], ["C", 0.3333, 0.6667, 0.1626], ["C", 0.3333, 0.1667, 0.1626], ["C", 0.5, 0.5, 0.1626], ["C", 0.6667, 0.8333, 0.1626], ["C", 0.5, 1.0, 0.1626], ["C", 0.6667, 0.3333, 0.1626], ["C", 0.8333, 0.6667, 0.1626], ["C", 0.8333, 0.1667, 0.1626], ["Si", 1.0, 0.5, 0.2003], ["Si", 0.1667, 0.8333, 0.2003], ["Si", 0.0, 0.0, 0.2003], ["Si", 0.1667, 0.3333, 0.2003], ["Si", 0.3333, 0.6667, 0.2003], ["Si", 0.3333, 0.1667, 0.2003], ["Si", 0.5, 0.5, 0.2003], ["Si", 0.6667, 0.8333, 0.2003], ["Si", 0.5, 1.0, 0.2003], ["Si", 0.6667, 0.3333, 0.2003], ["Si", 0.8333, 0.6667, 0.2003], ["Si", 0.8333, 0.1667, 0.2003], ["C", 0.1667, 0.6667, 0.2128], ["C", 0.3333, 0.0, 0.2128], ["C", 0.1667, 0.1667, 0.2128], ["C", 0.3333, 0.5, 0.2128], ["C", 0.5, 0.8333, 0.2128], ["C", 0.5, 0.3333, 0.2128], ["C", 0.6667, 0.6667, 0.2128], ["C", 0.8333, 0.0, 0.2128], ["C", 0.6667, 0.1667, 0.2128], ["C", 0.8333, 0.5, 0.2128], ["C", 0.0, 0.8333, 0.2128], ["C", 0.0, 0.3333, 0.2128], ["H", 0.1667, 0.6667, 0.2341], ["H", 0.3333, 0.0, 0.2341], ["H", 0.1667, 0.1667, 0.2341], ["H", 0.3333, 0.5, 0.2341], ["H", 0.5, 0.8333, 0.2341], ["H", 0.5, 0.3333, 0.2341], ["H", 0.6667, 0.6667, 0.2341], ["H", 0.8333, 0.0, 0.2341], ["H", 0.6667, 0.1667, 0.2341], ["H", 0.8333, 0.5, 0.2341], ["H", 0.0, 0.8333, 0.2341], ["H", 0.0, 0.3333, 0.2341], ["O", 0.0258, 0.6992, 0.8709], ["Y", 0.8615, 0.3125, 0.9344], ["O", 0.8205, 0.1728, 0.5774], ["O", 0.5074, 0.3064, 0.9193], ["O", 0.4119, 0.7129, 0.6889], ["O", 0.3771, 0.3767, 0.8106], ["O", 0.648, 0.3198, 0.9657], ["O", 0.6152, 0.417, 0.6587], ["O", 0.6725, 0.7179, 0.6774], ["O", 0.2294, 0.1941, 0.915], ["O", 0.6591, 0.824, 0.9671], ["Nb", 0.9038, 0.9662, 0.7368], ["O", 0.3518, 0.8605, 0.8774], ["O", 0.2025, 0.0242, 0.8729], ["O", 0.2981, 0.1553, 0.5771], ["Nb", 0.41, 0.2985, 0.6568], ["O", 0.1668, 0.8326, 0.5778], ["O", 0.7811, 0.7783, 0.7548], ["O", 0.4965, 0.5163, 0.5783], ["Nb", 0.3049, 0.4369, 0.7819], ["O", 0.8378, 0.1787, 0.9679], ["O", 0.0931, 0.0316, 0.7279], ["O", 0.6153, 0.985, 0.6674], ["Nb", 0.4795, 0.1411, 0.9453], ["O", 0.7022, 0.7456, 0.6202], ["O", 0.9036, 0.0972, 0.7597], ["Nb", 0.0094, 0.3456, 0.6053], ["Nb", 0.3758, 0.2066, 0.8902], ["O", 0.7706, 0.6674, 0.8972], ["O", 0.1729, 0.3261, 0.9672], ["Y", 0.2973, 0.2168, 0.7153], ["O", 0.7445, 0.8925, 0.8029], ["Nb", 0.739, 0.2566, 0.8603], ["Y", 0.9093, 0.1556, 0.8017], ["O", 0.8305, 0.2491, 0.8303], ["Nb", 0.1007, 0.1724, 0.9425], ["O", 0.1539, 0.8158, 0.9693], ["O", 0.3592, 0.1479, 0.6792], ["O", 0.0509, 0.8378, 0.9204], ["Nb", 0.1055, 0.9901, 0.8391], ["O", 0.3335, 0.6595, 0.9677], ["Y", 0.3213, 0.563, 0.6567], ["O", 0.0039, 0.5075, 0.9667], ["Nb", 0.5486, 0.4285, 0.8309], ["O", 0.2958, 0.2274, 0.6268], ["O", 0.4911, 0.947, 0.823], ["Nb", 0.8137, 0.6499, 0.8644], ["O", 0.4154, 0.3371, 0.8634], ["O", 0.6803, 0.049, 0.8723], ["O", 0.8088, 0.9621, 0.7069], ["Nb", 0.6845, 0.6194, 0.6491], ["O", 0.8702, 0.653, 0.6381], ["O", 0.1464, 0.3114, 0.578], ["O", 0.0605, 0.1208, 0.8267], ["O", 0.3112, 0.3507, 0.7518], ["Nb", 0.5981, 0.87, 0.6924], ["Nb", 0.1373, 0.1247, 0.6013], ["O", 0.5111, 0.5986, 0.9204], ["O", 0.5442, 0.2477, 0.8227], ["Nb", 0.6594, 0.1838, 0.5995], ["O", 0.4895, 0.0088, 0.9688], ["O", 0.635, 0.1428, 0.9234], ["O", 0.6646, 0.562, 0.801], ["O", 0.1168, 0.3699, 0.7897], ["O", 0.5202, 0.0097, 0.5758], ["O", 0.9795, 0.1978, 0.9223], ["Nb", 0.0172, 0.6806, 0.9438], ["O", 0.6502, 0.3214, 0.5777], ["O", 0.3567, 0.6859, 0.578], ["O", 0.139, 0.7212, 0.6241], ["Nb", 0.4956, 0.7098, 0.9452], ["O", 0.0785, 0.945, 0.62], ["O", 0.4351, 0.7377, 0.6265], ["O", 0.5119, 0.5259, 0.9679], ["O", 0.1349, 0.4614, 0.6302], ["Nb", 0.0021, 0.7517, 0.6095], ["O", 0.5598, 0.9508, 0.7257], ["O", 0.2433, 0.9941, 0.8164], ["O", 0.4739, 0.1926, 0.732], ["Nb", 0.6647, 0.7241, 0.7856], ["O", 0.6279, 0.609, 0.8492], ["Nb", 0.5122, 0.0623, 0.7475], ["O", 0.8448, 0.6676, 0.9667], ["O", 0.1606, 0.6766, 0.9189], ["O", 0.5102, 0.092, 0.6222], ["O", 0.3261, 0.3749, 0.6809], ["O", 0.923, 0.8234, 0.8412], ["Y", 0.3492, 0.8614, 0.6057], ["O", 0.4604, 0.6421, 0.7797], ["O", 0.6232, 0.1415, 0.7784], ["O", 0.0122, 0.1756, 0.6185], ["Nb", 0.4504, 0.0567, 0.805], ["O", 0.0116, 0.0129, 0.9668], ["O", 0.4761, 0.5207, 0.6349], ["Y", 0.6583, 0.5235, 0.9359], ["O", 0.34, 0.1615, 0.9676], ["O", 0.5249, 0.1654, 0.876], ["Nb", 0.5287, 0.9904, 0.8952], ["O", 0.8642, 0.3341, 0.8863], ["O", 0.6488, 0.8238, 0.5766], ["Nb", 0.1709, 0.8125, 0.8942], ["O", 0.3563, 0.9584, 0.7701], ["O", 0.825, 0.2961, 0.621], ["O", 0.8608, 0.5203, 0.9263], ["O", 0.5107, 0.8511, 0.9207], ["O", 0.7343, 0.448, 0.8531], ["O", 0.0095, 0.4811, 0.5784], ["Nb", 0.5277, 0.6757, 0.6009], ["O", 0.866, 0.6758, 0.5788], ["O", 0.3575, 0.0213, 0.9163], ["O", 0.9979, 0.0021, 0.5753]]}, "definitions": "The barrier for holes is the channel's valence edge less the insulator's, and that for electrons is the insulator's conduction edge less the channel's. By our own rule, the glass's valence edge passes over one filled level for every 20 anions, which in oxides usually puts it 0.2 to 0.7 eV under the highest, and with nitrogen can put it further. Its conduction edge passes over up to as many empty levels that are spread over fewer than ten atoms.", "run_times": ["r²SCAN and HSE06 on the channel's crystal (8 atoms): 8 s on 16 vCPUs (Intel Xeon).", "melt, quench and vibrations of the glass with PET-MAD, 6 runs (99 atoms): 2,454 to 2,585 s each on 4 vCPUs (AMD EPYC).", "r²SCAN relaxation of the glass in the DFT code, 6 runs (99 atoms): 217 to 1,347 s each on 16 vCPUs (AMD EPYC, Intel Xeon).", "levels of the glass in the DFT code, once with HSE06 and twice with dielectric-dependent PBE0, 6 runs (99 atoms): 314 to 1,065 s each on 16 vCPUs (AMD EPYC, Intel Xeon).", "melt and quench of the insulator on the channel with PET-MAD, 10 runs (279 atoms): 1,115 to 1,796 s each on 16 vCPUs (AMD EPYC).", "r²SCAN relaxation of the stack in the DFT code, 10 runs (375 atoms): 280 to 901 s each on 16 vCPUs (Intel Xeon)."]}